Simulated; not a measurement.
{"formula": "BaIrSn3", "space_group": "I4mm", "property": "surface energy and work function", "of": {"face": "(1 0 0)", "termination": "BaIrSn3, with BaIrSn3 at 2.45 Å beneath it as cut"}, "method": {"name": "r²SCAN on a slab", "program": "dft", "known_error": "In our r²SCAN tests, work functions were 0.2 eV too low on average and up to 0.7 (37 faces of 16 crystals), and five elements' mean surface energies within 21% of measurement; compounds' are untested."}, "notes": ["The surface stress is rough: in our test on one face of a metal, it went from 0.8 to 1.9 N/m with the mesh and the thickness.", "The cut breaks 14.7 Ba–Sn (3.56 to 3.71 Å), 11.0 Sn–Sn (3.12 to 3.46 Å), 7.3 Ba–Ir (3.87 Å) and 3.7 Ir–Sn (2.66 Å) bonds per nm², for the two new faces together.", "The slab is bare and stoichiometric. A learned potential (PET-OMat) chose its cut and starting positions, from which r²SCAN relaxed it. A reconstruction may have been missed, and no other thickness was tried.", "The values leave out spin–orbit coupling."], "values": {"surface_energy_J_per_m2": 0.76, "work_function_eV": 3.75, "tensile_surface_stress_averaged_over_directions_N_per_m": 1.2, "outer_atoms_move_out_from_slab_middle_A": {"Ba": -0.01, "Ir": -0.26, "Sn": 0.09}}, "structure": {"cell": {"a": 4.892, "c": 11.143}, "sites": [["Ba", "2a", 0, 0, 0], ["Ir", "2a", 0, 0, 0.3438], ["Sn", "2a", 0, 0, 0.5754], ["Sn", "4b", 0, 0.5, 0.2494]], "relaxed_in": "r²SCAN", "starting_structure": "a calculated one, made by putting other elements into a structure from the Materials Project or the Crystallography Open Database and relaxing it with the learned potential PET-OMat", "slab": {"atoms": 30, "thickness_A": 14.7, "surface_cell": {"a": 4.89, "b": 11.14, "gamma": 90.0}}}, "ground_state": {"method": "r²SCAN", "program": "dft", "energy_above_hull_meV_per_atom": 0, "magnetic_order": "none"}, "run_times": {"this_property": ["The learned potential PET-OMat, first guess at the structure, which DFT may not use (5 atoms): 10 s on 4 vCPUs (AMD EPYC).", "The learned potential PET-OMat, screening and relaxations of candidate slabs, 3 runs (at most 112 atoms): from 28 s (1 face) to 2.6 min (12 faces) on 16 vCPUs, summing to 3.6 min.", "r²SCAN relaxation in a fixed cell, 5 runs (cell with vacuum): from 27 s (15 atoms, 64 k-points, 5 steps) to 2.2 min (30 atoms, 24 k-points, 7 steps) on 16 vCPUs, summing to 6.2 min.", "r²SCAN single point, 8 runs: from 28 s (15 atoms, 144 k-points, cell with vacuum) to 93 s (30 atoms, 54 k-points, cell with vacuum) on 16 vCPUs (Intel Xeon), summing to 8.6 min.", "r²SCAN single point, 2 runs (5 atoms): 21 s (12×12×12 k-mesh) and 78 s (2,160 k-points) on 4 vCPUs (Intel Xeon).", "Together these used 5.0 vCPU-hours.", "These runs were for 5 cuts of its faces together."]}}